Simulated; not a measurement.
{"material": "amorphous Dy₀.₆Al₀.₄O₁.₅ on 4H-SiC", "family": "amorphous insulators on GaN and silicon carbide", "design": {"channel": "4H-SiC", "host": "Dy", "guest": "Al", "share": 0.4, "nitrogen": 0}, "what": "one periodic stack of amorphous Dy₀.₆Al₀.₄O₁.₅ and 4H-SiC(0001), with two interfaces", "formula": "Al16Dy24C120H24O72Si120", "method": "Quenched from the melt with the learned potential PET-MAD, and partly relaxed in r²SCAN (our DFT code) with the channel's inner planes held. The barriers use this stack's line-up, HSE06 edges for the channel, and dielectric-dependent PBE0 edges for the vibrating glass. The channel is two mirrored halves, whose backs are capped with hydrogen and face each other across a gap.", "check_against_measurements": {"summary": "Barriers for holes were compared with 18 photoemission values from three groups, mostly of simple oxides on GaN. A change of insulator within one group's values was 0.63 eV off, against 1.03 eV for predicting no change, but among the metal oxides alone it was hardly better than predicting no change. Barriers for electrons failed the same check (1.6 eV off, no better than no change), and oxynitrides, the interface's own dipole and the other properties are unchecked.", "properties": {"barrier for holes": {"bar": "missed, with an error in a change of 0.63 eV, where 0.5 was allowed and predicting no change gives 1.03", "least_change_taken_as_resolved": "0.65 eV"}}, "failed": {"barrier for electrons": "an error in a change of 1.63 eV, against a bar of 0.50 and 1.60 for predicting no change"}}, "known_limit": "Against 12 measured cases on GaN and SiC, ten of this method's conduction edges were within about 0.8 eV, as often high as low. MgO's was about 3 eV too low, and that of an oxide of Al and Ti 1.5 eV too high. So a change in the barrier for electrons between insulators was no better than predicting none. Where our DFT code holds a lanthanide's 4f shell in the core, it uses pslibrary's PAW files with an added f projector. That projector was set by agreement with VASP, so a repeat in VASP isn't wholly independent.", "caveats": ["The learned potential treated Dy as Y. DFT has Dy with its 4f shell in the core, so the edges leave out any 4f levels.", "By our own rule, a cell is partly crystallised if its cations' strongest Bragg peak is over half a perfect crystal's. Glassy ones have 0.15 to 0.4 of it, and some lie between.", "The hybrid's gaps of these glasses can miss those of real films by about 2 eV either way. Silica's is 9.9 eV against a measured 8.9 (Afanas'ev and Stesmans, 2000), and MgO's barriers on GaN are 2.3 eV for holes and 0.1 for electrons, against a measured 1.2 and 2.8 (Supardan and colleagues, 2019)."], "quench_ps": 13.8, "partly_crystallised": false, "strongest_bragg_peak_of_the_cations": 0.26, "barriers_ev": {"electrons": 0.947, "holes": 2.18}, "r2scan_gap_at_one_k_point_ev": 1.97, "largest_force_left_ev_angstrom": 0.23, "structure_from_learned_potential": {"lattice_angstrom": [[9.228, 5.328, 0.0], [-9.228, 5.328, 0.0], [0.0, 0.0, 46.254]], "sites_fractional": [["Si", 0.0014, 0.5003, 0.5945], ["Si", 0.1719, 0.8339, 0.5914], ["Si", 0.998, 0.0071, 0.5892], ["Si", 0.1706, 0.3403, 0.5928], ["Si", 0.3395, 0.6718, 0.593], ["Si", 0.3295, 0.1654, 0.5935], ["Si", 0.5074, 0.5081, 0.5922], ["Si", 0.6694, 0.8393, 0.5902], ["Si", 0.5046, 0.0024, 0.5915], ["Si", 0.6639, 0.3323, 0.5942], ["Si", 0.8337, 0.6698, 0.5928], ["Si", 0.8398, 0.1736, 0.5921], ["C", 0.1682, 0.6651, 0.5795], ["C", 0.3362, 0.0025, 0.5788], ["C", 0.1685, 0.1722, 0.5787], ["C", 0.3382, 0.5046, 0.5794], ["C", 0.5014, 0.8355, 0.5779], ["C", 0.499, 0.3346, 0.5802], ["C", 0.6716, 0.6723, 0.578], ["C", 0.8323, 0.0056, 0.5769], ["C", 0.6706, 0.171, 0.5793], ["C", 0.8341, 0.5015, 0.5809], ["C", 0.0027, 0.8367, 0.5794], ["C", 0.004, 0.339, 0.5789], ["Si", 0.1667, 0.6656, 0.5383], ["Si", 0.3339, 0.0006, 0.538], ["Si", 0.1676, 0.1683, 0.5379], ["Si", 0.334, 0.5007, 0.5383], ["Si", 0.4998, 0.8334, 0.5375], ["Si", 0.4996, 0.3333, 0.5387], ["Si", 0.6675, 0.6673, 0.5376], ["Si", 0.8327, 0.0012, 0.537], ["Si", 0.6675, 0.1677, 0.5383], ["Si", 0.8334, 0.4999, 0.5389], ["Si", 0.0002, 0.8334, 0.538], ["Si", 0.0007, 0.3346, 0.5381], ["C", 0.1667, 0.5, 0.5245], ["C", 0.3333, 0.8333, 0.5245], ["C", 0.1667, 1.0, 0.5245], ["C", 0.3333, 0.3333, 0.5245], ["C", 0.5, 0.6667, 0.5245], ["C", 0.5, 0.1667, 0.5245], ["C", 0.6667, 0.5, 0.5245], ["C", 0.8333, 0.8333, 0.5245], ["C", 0.6667, 1.0, 0.5245], ["C", 0.8333, 0.3333, 0.5245], ["C", 0.0, 0.6667, 0.5245], ["C", 0.0, 0.1667, 0.5245], ["Si", 0.1667, 0.5, 0.4836], ["Si", 0.3333, 0.8333, 0.4836], ["Si", 0.1667, 1.0, 0.4836], ["Si", 0.3333, 0.3333, 0.4836], ["Si", 0.5, 0.6667, 0.4836], ["Si", 0.5, 0.1667, 0.4836], ["Si", 0.6667, 0.5, 0.4836], ["Si", 0.8333, 0.8333, 0.4836], ["Si", 0.6667, 1.0, 0.4836], ["Si", 0.8333, 0.3333, 0.4836], ["Si", 0.0, 0.6667, 0.4836], ["Si", 0.0, 0.1667, 0.4836], ["C", 0.1667, 0.6667, 0.47], ["C", 0.3333, 0.0, 0.47], ["C", 0.1667, 0.1667, 0.47], ["C", 0.3333, 0.5, 0.47], ["C", 0.5, 0.8333, 0.47], ["C", 0.5, 0.3333, 0.47], ["C", 0.6667, 0.6667, 0.47], ["C", 0.8333, 0.0, 0.47], ["C", 0.6667, 0.1667, 0.47], ["C", 0.8333, 0.5, 0.47], ["C", 0.0, 0.8333, 0.47], ["C", 0.0, 0.3333, 0.47], ["Si", 0.1667, 0.6667, 0.4292], ["Si", 0.3333, 0.0, 0.4292], ["Si", 0.1667, 0.1667, 0.4292], ["Si", 0.3333, 0.5, 0.4292], ["Si", 0.5, 0.8333, 0.4292], ["Si", 0.5, 0.3333, 0.4292], ["Si", 0.6667, 0.6667, 0.4292], ["Si", 0.8333, 0.0, 0.4292], ["Si", 0.6667, 0.1667, 0.4292], ["Si", 0.8333, 0.5, 0.4292], ["Si", 0.0, 0.8333, 0.4292], ["Si", 0.0, 0.3333, 0.4292], ["C", 1.0, 0.5, 0.4157], ["C", 0.1667, 0.8333, 0.4157], ["C", 0.0, 0.0, 0.4157], ["C", 0.1667, 0.3333, 0.4157], ["C", 0.3333, 0.6667, 0.4157], ["C", 0.3333, 0.1667, 0.4157], ["C", 0.5, 0.5, 0.4157], ["C", 0.6667, 0.8333, 0.4157], ["C", 0.5, 1.0, 0.4157], ["C", 0.6667, 0.3333, 0.4157], ["C", 0.8333, 0.6667, 0.4157], ["C", 0.8333, 0.1667, 0.4157], ["Si", 1.0, 0.5, 0.3747], ["Si", 0.1667, 0.8333, 0.3747], ["Si", 0.0, 0.0, 0.3747], ["Si", 0.1667, 0.3333, 0.3747], ["Si", 0.3333, 0.6667, 0.3747], ["Si", 0.3333, 0.1667, 0.3747], ["Si", 0.5, 0.5, 0.3747], ["Si", 0.6667, 0.8333, 0.3747], ["Si", 0.5, 1.0, 0.3747], ["Si", 0.6667, 0.3333, 0.3747], ["Si", 0.8333, 0.6667, 0.3747], ["Si", 0.8333, 0.1667, 0.3747], ["C", 0.1667, 0.6667, 0.3611], ["C", 0.3333, 0.0, 0.3611], ["C", 0.1667, 0.1667, 0.3611], ["C", 0.3333, 0.5, 0.3611], ["C", 0.5, 0.8333, 0.3611], ["C", 0.5, 0.3333, 0.3611], ["C", 0.6667, 0.6667, 0.3611], ["C", 0.8333, 0.0, 0.3611], ["C", 0.6667, 0.1667, 0.3611], ["C", 0.8333, 0.5, 0.3611], ["C", 0.0, 0.8333, 0.3611], ["C", 0.0, 0.3333, 0.3611], ["H", 0.1667, 0.6667, 0.338], ["H", 0.3333, 0.0, 0.338], ["H", 0.1667, 0.1667, 0.338], ["H", 0.3333, 0.5, 0.338], ["H", 0.5, 0.8333, 0.338], ["H", 0.5, 0.3333, 0.338], ["H", 0.6667, 0.6667, 0.338], ["H", 0.8333, 0.0, 0.338], ["H", 0.6667, 0.1667, 0.338], ["H", 0.8333, 0.5, 0.338], ["H", 0.0, 0.8333, 0.338], ["H", 0.0, 0.3333, 0.338], ["Si", 0.9992, 0.5024, 0.9991], ["Si", 0.1679, 0.8358, 0.9991], ["Si", 0.9954, 0.9987, 0.9991], ["Si", 0.1651, 0.3277, 0.9989], ["Si", 0.3366, 0.6746, 0.9991], ["Si", 0.3329, 0.1641, 0.9985], ["Si", 0.4944, 0.499, 0.9992], ["Si", 0.6643, 0.8311, 0.9987], ["Si", 0.5022, 0.004, 0.9981], ["Si", 0.6655, 0.335, 0.0051], ["Si", 0.8305, 0.6696, 0.0013], ["Si", 0.8317, 0.1682, 0.9972], ["C", 0.1659, 0.668, 0.0132], ["C", 0.3352, 0.0005, 0.0131], ["C", 0.166, 0.1639, 0.0133], ["C", 0.3295, 0.5009, 0.0128], ["C", 0.5021, 0.8381, 0.0131], ["C", 0.4974, 0.3332, 0.0135], ["C", 0.6623, 0.6653, 0.014], ["C", 0.8303, 0.0011, 0.0126], ["C", 0.6674, 0.1683, 0.0133], ["C", 0.8335, 0.502, 0.0139], ["C", 0.9999, 0.8345, 0.0136], ["C", 0.9986, 0.3335, 0.0121], ["Si", 0.1669, 0.6669, 0.054], ["Si", 0.3335, 0.9997, 0.0539], ["Si", 0.1664, 0.1659, 0.0539], ["Si", 0.3324, 0.5004, 0.0538], ["Si", 0.5003, 0.8342, 0.0539], ["Si", 0.499, 0.3331, 0.0547], ["Si", 0.6656, 0.6669, 0.0543], ["Si", 0.8329, 0.0005, 0.0536], ["Si", 0.6668, 0.1661, 0.0546], ["Si", 0.8338, 0.5005, 0.055], ["Si", 0.0005, 0.8343, 0.0542], ["Si", 0.0, 0.3331, 0.0535], ["C", 0.1667, 0.5, 0.0679], ["C", 0.3333, 0.8333, 0.0679], ["C", 0.1667, 1.0, 0.0679], ["C", 0.3333, 0.3333, 0.0679], ["C", 0.5, 0.6667, 0.0679], ["C", 0.5, 0.1667, 0.0679], ["C", 0.6667, 0.5, 0.0679], ["C", 0.8333, 0.8333, 0.0679], ["C", 0.6667, 1.0, 0.0679], ["C", 0.8333, 0.3333, 0.0679], ["C", 0.0, 0.6667, 0.0679], ["C", 0.0, 0.1667, 0.0679], ["Si", 0.1667, 0.5, 0.1089], ["Si", 0.3333, 0.8333, 0.1089], ["Si", 0.1667, 1.0, 0.1089], ["Si", 0.3333, 0.3333, 0.1089], ["Si", 0.5, 0.6667, 0.1089], ["Si", 0.5, 0.1667, 0.1089], ["Si", 0.6667, 0.5, 0.1089], ["Si", 0.8333, 0.8333, 0.1089], ["Si", 0.6667, 1.0, 0.1089], ["Si", 0.8333, 0.3333, 0.1089], ["Si", 0.0, 0.6667, 0.1089], ["Si", 0.0, 0.1667, 0.1089], ["C", 0.1667, 0.6667, 0.1225], ["C", 0.3333, 0.0, 0.1225], ["C", 0.1667, 0.1667, 0.1225], ["C", 0.3333, 0.5, 0.1225], ["C", 0.5, 0.8333, 0.1225], ["C", 0.5, 0.3333, 0.1225], ["C", 0.6667, 0.6667, 0.1225], ["C", 0.8333, 0.0, 0.1225], ["C", 0.6667, 0.1667, 0.1225], ["C", 0.8333, 0.5, 0.1225], ["C", 0.0, 0.8333, 0.1225], ["C", 0.0, 0.3333, 0.1225], ["Si", 0.1667, 0.6667, 0.1633], ["Si", 0.3333, 0.0, 0.1633], ["Si", 0.1667, 0.1667, 0.1633], ["Si", 0.3333, 0.5, 0.1633], ["Si", 0.5, 0.8333, 0.1633], ["Si", 0.5, 0.3333, 0.1633], ["Si", 0.6667, 0.6667, 0.1633], ["Si", 0.8333, 0.0, 0.1633], ["Si", 0.6667, 0.1667, 0.1633], ["Si", 0.8333, 0.5, 0.1633], ["Si", 0.0, 0.8333, 0.1633], ["Si", 0.0, 0.3333, 0.1633], ["C", 1.0, 0.5, 0.1768], ["C", 0.1667, 0.8333, 0.1768], ["C", 0.0, 0.0, 0.1768], ["C", 0.1667, 0.3333, 0.1768], ["C", 0.3333, 0.6667, 0.1768], ["C", 0.3333, 0.1667, 0.1768], ["C", 0.5, 0.5, 0.1768], ["C", 0.6667, 0.8333, 0.1768], ["C", 0.5, 1.0, 0.1768], ["C", 0.6667, 0.3333, 0.1768], ["C", 0.8333, 0.6667, 0.1768], ["C", 0.8333, 0.1667, 0.1768], ["Si", 1.0, 0.5, 0.2177], ["Si", 0.1667, 0.8333, 0.2177], ["Si", 0.0, 0.0, 0.2177], ["Si", 0.1667, 0.3333, 0.2177], ["Si", 0.3333, 0.6667, 0.2177], ["Si", 0.3333, 0.1667, 0.2177], ["Si", 0.5, 0.5, 0.2177], ["Si", 0.6667, 0.8333, 0.2177], ["Si", 0.5, 1.0, 0.2177], ["Si", 0.6667, 0.3333, 0.2177], ["Si", 0.8333, 0.6667, 0.2177], ["Si", 0.8333, 0.1667, 0.2177], ["C", 0.1667, 0.6667, 0.2314], ["C", 0.3333, 0.0, 0.2314], ["C", 0.1667, 0.1667, 0.2314], ["C", 0.3333, 0.5, 0.2314], ["C", 0.5, 0.8333, 0.2314], ["C", 0.5, 0.3333, 0.2314], ["C", 0.6667, 0.6667, 0.2314], ["C", 0.8333, 0.0, 0.2314], ["C", 0.6667, 0.1667, 0.2314], ["C", 0.8333, 0.5, 0.2314], ["C", 0.0, 0.8333, 0.2314], ["C", 0.0, 0.3333, 0.2314], ["H", 0.1667, 0.6667, 0.2545], ["H", 0.3333, 0.0, 0.2545], ["H", 0.1667, 0.1667, 0.2545], ["H", 0.3333, 0.5, 0.2545], ["H", 0.5, 0.8333, 0.2545], ["H", 0.5, 0.3333, 0.2545], ["H", 0.6667, 0.6667, 0.2545], ["H", 0.8333, 0.0, 0.2545], ["H", 0.6667, 0.1667, 0.2545], ["H", 0.8333, 0.5, 0.2545], ["H", 0.0, 0.8333, 0.2545], ["H", 0.0, 0.3333, 0.2545], ["Dy", 0.1767, 0.5046, 0.942], ["Dy", 0.0482, 0.3812, 0.723], ["O", 0.653, 0.3207, 0.6295], ["O", 0.0164, 0.1666, 0.6706], ["Dy", 0.7892, 0.1865, 0.839], ["O", 0.5303, 0.5375, 0.6272], ["O", 0.4529, 0.4087, 0.7675], ["O", 0.7126, 0.3472, 0.8447], ["Dy", 0.3642, 0.9003, 0.9283], ["Dy", 0.7164, 0.8547, 0.7093], ["Dy", 0.4132, 0.6687, 0.7685], ["O", 0.7579, 0.4887, 0.9202], ["Dy", 0.5646, 0.4784, 0.7237], ["Al", 0.159, 0.7989, 0.8335], ["Al", 0.5347, 0.3664, 0.7967], ["O", 0.9848, 0.9956, 0.964], ["O", 0.9018, 0.8395, 0.7286], ["O", 0.2273, 0.9849, 0.8426], ["Dy", 0.441, 0.1055, 0.6597], ["O", 0.3379, 0.3166, 0.6923], ["O", 0.4226, 0.8878, 0.765], ["O", 0.6618, 0.8176, 0.9637], ["O", 0.5299, 0.8674, 0.9044], ["O", 0.4816, 0.1322, 0.9056], ["Al", 0.726, 0.1594, 0.6937], ["O", 0.2939, 0.0816, 0.7729], ["O", 0.89, 0.0435, 0.8468], ["O", 0.1449, 0.8221, 0.7962], ["O", 0.8012, 0.8086, 0.9127], ["O", 0.5168, 0.0214, 0.9629], ["O", 0.8278, 0.6677, 0.9665], ["O", 0.1342, 0.8089, 0.7399], ["Dy", 0.1039, 0.5572, 0.8724], ["O", 0.9999, 0.4887, 0.6312], ["O", 0.8999, 0.5305, 0.7943], ["O", 0.7706, 0.5382, 0.7443], ["O", 0.8673, 0.1826, 0.6275], ["O", 0.4851, 0.4885, 0.9646], ["O", 0.9956, 0.5099, 0.9637], ["Al", 0.7966, 0.4182, 0.7659], ["O", 0.1661, 0.4793, 0.6785], ["Dy", 0.4781, 0.1627, 0.8597], ["Al", 0.0477, 0.8387, 0.7112], ["Al", 0.8188, 0.5185, 0.8287], ["O", 0.7076, 0.0486, 0.7239], ["O", 0.093, 0.2036, 0.7276], ["O", 0.9959, 0.3413, 0.855], ["Dy", 0.3651, 0.4825, 0.661], ["O", 0.5126, 0.9967, 0.6266], ["O", 0.3556, 0.6871, 0.6287], ["Dy", 0.7603, 0.9817, 0.9295], ["Dy", 0.6879, 0.2632, 0.9301], ["O", 0.0943, 0.1085, 0.8012], ["O", 0.8877, 0.3205, 0.6815], ["Al", 0.9074, 0.0198, 0.8099], ["O", 0.2689, 0.7309, 0.8469], ["O", 0.8066, 0.1989, 0.9001], ["O", 0.555, 0.6721, 0.7343], ["Al", 0.2424, 0.0816, 0.8103], ["Dy", 0.1942, 0.6879, 0.6617], ["Al", 0.1532, 0.172, 0.6946], ["Dy", 0.1578, 0.1083, 0.9349], ["O", 0.8071, 0.0971, 0.7954], ["O", 0.6896, 0.7543, 0.8562], ["O", 0.9769, 0.6639, 0.8474], ["O", 0.9935, 0.1003, 0.9026], ["O", 0.5382, 0.7171, 0.671], ["O", 0.8265, 0.6744, 0.629], ["Dy", 0.6547, 0.6153, 0.9356], ["O", 0.6158, 0.2399, 0.6892], ["O", 0.1446, 0.4071, 0.9005], ["O", 0.1719, 0.8396, 0.9638], ["O", 0.1523, 0.0042, 0.6901], ["O", 0.6956, 0.0139, 0.6694], ["O", 0.1735, 0.3581, 0.6283], ["Dy", 0.9271, 0.7387, 0.7701], ["O", 0.8154, 0.1684, 0.9621], ["O", 0.6589, 0.5557, 0.6791], ["O", 0.9769, 0.0114, 0.6238], ["Al", 0.2667, 0.9057, 0.7664], ["O", 0.1616, 0.3148, 0.9636], ["Dy", 0.035, 0.8846, 0.6499], ["O", 0.1635, 0.6735, 0.913], ["Al", 0.9872, 0.2495, 0.8886], ["O", 0.629, 0.2835, 0.7806], ["O", 0.6691, 0.5381, 0.8135], ["O", 0.1106, 0.9144, 0.9082], ["Al", 0.6794, 0.6914, 0.6513], ["O", 0.8514, 0.3163, 0.7465], ["Al", 0.5253, 0.8629, 0.6518], ["Dy", 0.7894, 0.4596, 0.6642], ["O", 0.3119, 0.1454, 0.6286], ["O", 0.3373, 0.1632, 0.9638], ["Al", 0.6712, 0.7052, 0.8203], ["O", 0.8301, 0.8609, 0.6681], ["O", 0.0135, 0.7097, 0.6821], ["O", 0.5586, 0.0286, 0.8443], ["O", 0.2112, 0.4693, 0.7575], ["Al", 0.0194, 0.3301, 0.653], ["Dy", 0.5125, 0.8169, 0.8585], ["Dy", 0.9919, 0.7063, 0.9333], ["O", 0.3422, 0.6916, 0.9639], ["Al", 0.8509, 0.0264, 0.6494], ["O", 0.8326, 0.8328, 0.8005], ["Dy", 0.9321, 0.8993, 0.8762], ["Dy", 0.2198, 0.265, 0.7663], ["O", 0.5155, 0.7072, 0.8095], ["Dy", 0.6516, 0.0931, 0.7657], ["O", 0.3996, 0.2491, 0.8209], ["O", 0.1706, 0.822, 0.6267], ["O", 0.6737, 0.8494, 0.626], ["O", 0.39, 0.8824, 0.6735]]}, "structure_after_r2scan": {"lattice_angstrom": [[9.228, 5.328, 0.0], [-9.228, 5.328, 0.0], [0.0, 0.0, 46.254]], "sites_fractional": [["Si", 0.0009, 0.4966, 0.5945], ["Si", 0.1726, 0.831, 0.5919], ["Si", 0.9977, 0.0041, 0.5906], ["Si", 0.1698, 0.3363, 0.5928], ["Si", 0.3386, 0.6682, 0.5932], ["Si", 0.3315, 0.164, 0.5941], ["Si", 0.5058, 0.5045, 0.592], ["Si", 0.6685, 0.8362, 0.5908], ["Si", 0.505, 0.9989, 0.5917], ["Si", 0.6633, 0.3285, 0.5945], ["Si", 0.8314, 0.6648, 0.5926], ["Si", 0.8393, 0.1695, 0.5924], ["C", 0.1677, 0.6625, 0.5796], ["C", 0.3367, 0.0002, 0.5792], ["C", 0.1681, 0.1685, 0.5793], ["C", 0.3369, 0.5013, 0.5793], ["C", 0.5012, 0.8324, 0.5781], ["C", 0.4997, 0.3327, 0.5801], ["C", 0.6705, 0.6698, 0.5781], ["C", 0.8324, 0.002, 0.5774], ["C", 0.6705, 0.1679, 0.5794], ["C", 0.8335, 0.498, 0.581], ["C", 0.0023, 0.8339, 0.5801], ["C", 0.0031, 0.3353, 0.5789], ["Si", 0.1667, 0.6651, 0.5384], ["Si", 0.334, 0.0003, 0.5383], ["Si", 0.1674, 0.1675, 0.5383], ["Si", 0.3337, 0.5001, 0.5383], ["Si", 0.4998, 0.8328, 0.5377], ["Si", 0.4997, 0.3328, 0.5387], ["Si", 0.6673, 0.6671, 0.5377], ["Si", 0.8327, 0.0006, 0.5374], ["Si", 0.6675, 0.1672, 0.5384], ["Si", 0.8333, 0.4992, 0.5389], ["Si", 0.0003, 0.8331, 0.5384], ["Si", 0.0005, 0.334, 0.5382], ["C", 0.1667, 0.5, 0.5245], ["C", 0.3333, 0.8333, 0.5245], ["C", 0.1667, 1.0, 0.5245], ["C", 0.3333, 0.3333, 0.5245], ["C", 0.5, 0.6667, 0.5245], ["C", 0.5, 0.1667, 0.5245], ["C", 0.6667, 0.5, 0.5245], ["C", 0.8333, 0.8333, 0.5245], ["C", 0.6667, 1.0, 0.5245], ["C", 0.8333, 0.3333, 0.5245], ["C", 0.0, 0.6667, 0.5245], ["C", 0.0, 0.1667, 0.5245], ["Si", 0.1667, 0.5, 0.4836], ["Si", 0.3333, 0.8333, 0.4836], ["Si", 0.1667, 1.0, 0.4836], ["Si", 0.3333, 0.3333, 0.4836], ["Si", 0.5, 0.6667, 0.4836], ["Si", 0.5, 0.1667, 0.4836], ["Si", 0.6667, 0.5, 0.4836], ["Si", 0.8333, 0.8333, 0.4836], ["Si", 0.6667, 1.0, 0.4836], ["Si", 0.8333, 0.3333, 0.4836], ["Si", 0.0, 0.6667, 0.4836], ["Si", 0.0, 0.1667, 0.4836], ["C", 0.1667, 0.6667, 0.47], ["C", 0.3333, 0.0, 0.47], ["C", 0.1667, 0.1667, 0.47], ["C", 0.3333, 0.5, 0.47], ["C", 0.5, 0.8333, 0.47], ["C", 0.5, 0.3333, 0.47], ["C", 0.6667, 0.6667, 0.47], ["C", 0.8333, 0.0, 0.47], ["C", 0.6667, 0.1667, 0.47], ["C", 0.8333, 0.5, 0.47], ["C", 0.0, 0.8333, 0.47], ["C", 0.0, 0.3333, 0.47], ["Si", 0.1667, 0.6667, 0.4292], ["Si", 0.3333, 0.0, 0.4292], ["Si", 0.1667, 0.1667, 0.4292], ["Si", 0.3333, 0.5, 0.4292], ["Si", 0.5, 0.8333, 0.4292], ["Si", 0.5, 0.3333, 0.4292], ["Si", 0.6667, 0.6667, 0.4292], ["Si", 0.8333, 0.0, 0.4292], ["Si", 0.6667, 0.1667, 0.4292], ["Si", 0.8333, 0.5, 0.4292], ["Si", 0.0, 0.8333, 0.4292], ["Si", 0.0, 0.3333, 0.4292], ["C", 1.0, 0.5, 0.4157], ["C", 0.1667, 0.8333, 0.4157], ["C", 0.0, 0.0, 0.4157], ["C", 0.1667, 0.3333, 0.4157], ["C", 0.3333, 0.6667, 0.4157], ["C", 0.3333, 0.1667, 0.4157], ["C", 0.5, 0.5, 0.4157], ["C", 0.6667, 0.8333, 0.4157], ["C", 0.5, 1.0, 0.4157], ["C", 0.6667, 0.3333, 0.4157], ["C", 0.8333, 0.6667, 0.4157], ["C", 0.8333, 0.1667, 0.4157], ["Si", 1.0, 0.5, 0.3747], ["Si", 0.1667, 0.8333, 0.3747], ["Si", 0.0, 0.0, 0.3747], ["Si", 0.1667, 0.3333, 0.3747], ["Si", 0.3333, 0.6667, 0.3747], ["Si", 0.3333, 0.1667, 0.3747], ["Si", 0.5, 0.5, 0.3747], ["Si", 0.6667, 0.8333, 0.3747], ["Si", 0.5, 1.0, 0.3747], ["Si", 0.6667, 0.3333, 0.3747], ["Si", 0.8333, 0.6667, 0.3747], ["Si", 0.8333, 0.1667, 0.3747], ["C", 0.1667, 0.6667, 0.3611], ["C", 0.3333, 0.0, 0.3611], ["C", 0.1667, 0.1667, 0.3611], ["C", 0.3333, 0.5, 0.3611], ["C", 0.5, 0.8333, 0.3611], ["C", 0.5, 0.3333, 0.3611], ["C", 0.6667, 0.6667, 0.3611], ["C", 0.8333, 0.0, 0.3611], ["C", 0.6667, 0.1667, 0.3611], ["C", 0.8333, 0.5, 0.3611], ["C", 0.0, 0.8333, 0.3611], ["C", 0.0, 0.3333, 0.3611], ["H", 0.1667, 0.6667, 0.338], ["H", 0.3333, 0.0, 0.338], ["H", 0.1667, 0.1667, 0.338], ["H", 0.3333, 0.5, 0.338], ["H", 0.5, 0.8333, 0.338], ["H", 0.5, 0.3333, 0.338], ["H", 0.6667, 0.6667, 0.338], ["H", 0.8333, 0.0, 0.338], ["H", 0.6667, 0.1667, 0.338], ["H", 0.8333, 0.5, 0.338], ["H", 0.0, 0.8333, 0.338], ["H", 0.0, 0.3333, 0.338], ["Si", 0.0051, 0.4975, 0.9998], ["Si", 0.1652, 0.8331, 0.9984], ["Si", 0.9986, 0.9993, 0.0001], ["Si", 0.1596, 0.3251, 0.0001], ["Si", 0.3338, 0.6734, 0.0001], ["Si", 0.3309, 0.1633, 0.998], ["Si", 0.4896, 0.5003, 0.9988], ["Si", 0.6638, 0.8298, 0.999], ["Si", 0.4989, 0.0004, 0.9974], ["Si", 0.6652, 0.3354, 0.0076], ["Si", 0.8307, 0.6685, 0.0007], ["Si", 0.8304, 0.1682, 0.999], ["C", 0.1654, 0.6684, 0.0136], ["C", 0.3329, 0.9987, 0.0123], ["C", 0.1666, 0.1636, 0.0138], ["C", 0.3266, 0.4999, 0.0132], ["C", 0.5018, 0.8371, 0.0131], ["C", 0.4963, 0.3344, 0.0123], ["C", 0.6615, 0.663, 0.0134], ["C", 0.831, 0.0002, 0.0126], ["C", 0.6633, 0.1667, 0.0133], ["C", 0.8355, 0.5013, 0.0132], ["C", 0.999, 0.8329, 0.0134], ["C", 0.9962, 0.3297, 0.014], ["Si", 0.1669, 0.6673, 0.0541], ["Si", 0.3326, 0.9988, 0.0534], ["Si", 0.1664, 0.1654, 0.0541], ["Si", 0.332, 0.5004, 0.054], ["Si", 0.5001, 0.8341, 0.0539], ["Si", 0.4985, 0.3333, 0.0547], ["Si", 0.6653, 0.6663, 0.0541], ["Si", 0.8333, 0.0002, 0.0538], ["Si", 0.6659, 0.1656, 0.0549], ["Si", 0.8346, 0.5006, 0.055], ["Si", 0.0004, 0.8338, 0.0541], ["Si", 0.9997, 0.3324, 0.0543], ["C", 0.1667, 0.5, 0.0679], ["C", 0.3333, 0.8333, 0.0679], ["C", 0.1667, 1.0, 0.0679], ["C", 0.3333, 0.3333, 0.0679], ["C", 0.5, 0.6667, 0.0679], ["C", 0.5, 0.1667, 0.0679], ["C", 0.6667, 0.5, 0.0679], ["C", 0.8333, 0.8333, 0.0679], ["C", 0.6667, 1.0, 0.0679], ["C", 0.8333, 0.3333, 0.0679], ["C", 0.0, 0.6667, 0.0679], ["C", 0.0, 0.1667, 0.0679], ["Si", 0.1667, 0.5, 0.1089], ["Si", 0.3333, 0.8333, 0.1089], ["Si", 0.1667, 1.0, 0.1089], ["Si", 0.3333, 0.3333, 0.1089], ["Si", 0.5, 0.6667, 0.1089], ["Si", 0.5, 0.1667, 0.1089], ["Si", 0.6667, 0.5, 0.1089], ["Si", 0.8333, 0.8333, 0.1089], ["Si", 0.6667, 1.0, 0.1089], ["Si", 0.8333, 0.3333, 0.1089], ["Si", 0.0, 0.6667, 0.1089], ["Si", 0.0, 0.1667, 0.1089], ["C", 0.1667, 0.6667, 0.1225], ["C", 0.3333, 0.0, 0.1225], ["C", 0.1667, 0.1667, 0.1225], ["C", 0.3333, 0.5, 0.1225], ["C", 0.5, 0.8333, 0.1225], ["C", 0.5, 0.3333, 0.1225], ["C", 0.6667, 0.6667, 0.1225], ["C", 0.8333, 0.0, 0.1225], ["C", 0.6667, 0.1667, 0.1225], ["C", 0.8333, 0.5, 0.1225], ["C", 0.0, 0.8333, 0.1225], ["C", 0.0, 0.3333, 0.1225], ["Si", 0.1667, 0.6667, 0.1633], ["Si", 0.3333, 0.0, 0.1633], ["Si", 0.1667, 0.1667, 0.1633], ["Si", 0.3333, 0.5, 0.1633], ["Si", 0.5, 0.8333, 0.1633], ["Si", 0.5, 0.3333, 0.1633], ["Si", 0.6667, 0.6667, 0.1633], ["Si", 0.8333, 0.0, 0.1633], ["Si", 0.6667, 0.1667, 0.1633], ["Si", 0.8333, 0.5, 0.1633], ["Si", 0.0, 0.8333, 0.1633], ["Si", 0.0, 0.3333, 0.1633], ["C", 1.0, 0.5, 0.1768], ["C", 0.1667, 0.8333, 0.1768], ["C", 0.0, 0.0, 0.1768], ["C", 0.1667, 0.3333, 0.1768], ["C", 0.3333, 0.6667, 0.1768], ["C", 0.3333, 0.1667, 0.1768], ["C", 0.5, 0.5, 0.1768], ["C", 0.6667, 0.8333, 0.1768], ["C", 0.5, 1.0, 0.1768], ["C", 0.6667, 0.3333, 0.1768], ["C", 0.8333, 0.6667, 0.1768], ["C", 0.8333, 0.1667, 0.1768], ["Si", 1.0, 0.5, 0.2177], ["Si", 0.1667, 0.8333, 0.2177], ["Si", 0.0, 0.0, 0.2177], ["Si", 0.1667, 0.3333, 0.2177], ["Si", 0.3333, 0.6667, 0.2177], ["Si", 0.3333, 0.1667, 0.2177], ["Si", 0.5, 0.5, 0.2177], ["Si", 0.6667, 0.8333, 0.2177], ["Si", 0.5, 1.0, 0.2177], ["Si", 0.6667, 0.3333, 0.2177], ["Si", 0.8333, 0.6667, 0.2177], ["Si", 0.8333, 0.1667, 0.2177], ["C", 0.1667, 0.6667, 0.2314], ["C", 0.3333, 0.0, 0.2314], ["C", 0.1667, 0.1667, 0.2314], ["C", 0.3333, 0.5, 0.2314], ["C", 0.5, 0.8333, 0.2314], ["C", 0.5, 0.3333, 0.2314], ["C", 0.6667, 0.6667, 0.2314], ["C", 0.8333, 0.0, 0.2314], ["C", 0.6667, 0.1667, 0.2314], ["C", 0.8333, 0.5, 0.2314], ["C", 0.0, 0.8333, 0.2314], ["C", 0.0, 0.3333, 0.2314], ["H", 0.1667, 0.6667, 0.2545], ["H", 0.3333, 0.0, 0.2545], ["H", 0.1667, 0.1667, 0.2545], ["H", 0.3333, 0.5, 0.2545], ["H", 0.5, 0.8333, 0.2545], ["H", 0.5, 0.3333, 0.2545], ["H", 0.6667, 0.6667, 0.2545], ["H", 0.8333, 0.0, 0.2545], ["H", 0.6667, 0.1667, 0.2545], ["H", 0.8333, 0.5, 0.2545], ["H", 0.0, 0.8333, 0.2545], ["H", 0.0, 0.3333, 0.2545], ["Dy", 0.2393, 0.4915, 0.9395], ["Dy", 0.0525, 0.3445, 0.7195], ["O", 0.652, 0.3133, 0.63], ["O", 0.0162, 0.1619, 0.6718], ["Dy", 0.7932, 0.1282, 0.8386], ["O", 0.5261, 0.5315, 0.627], ["O", 0.4417, 0.3548, 0.7659], ["O", 0.7043, 0.2794, 0.8414], ["Dy", 0.3639, 0.8377, 0.9277], ["Dy", 0.697, 0.8146, 0.7096], ["Dy", 0.4023, 0.6028, 0.7684], ["O", 0.7391, 0.4457, 0.9256], ["Dy", 0.5522, 0.4248, 0.7201], ["Al", 0.1495, 0.7321, 0.8294], ["Al", 0.5269, 0.3084, 0.7937], ["O", 0.9963, 0.9946, 0.9645], ["O", 0.8845, 0.7934, 0.7292], ["O", 0.2326, 0.9218, 0.8386], ["Dy", 0.4543, 0.1051, 0.6591], ["O", 0.331, 0.2895, 0.6914], ["O", 0.398, 0.8131, 0.7661], ["O", 0.6662, 0.8165, 0.964], ["O", 0.4374, 0.7176, 0.9017], ["O", 0.4696, 0.0675, 0.9033], ["Al", 0.7286, 0.1551, 0.7009], ["O", 0.2894, 0.0187, 0.7719], ["O", 0.8866, 0.9849, 0.8448], ["O", 0.1204, 0.7496, 0.7929], ["O", 0.7626, 0.7992, 0.9109], ["O", 0.511, 0.0119, 0.9619], ["O", 0.8303, 0.6655, 0.9657], ["O", 0.1177, 0.7592, 0.7367], ["Dy", 0.1159, 0.5152, 0.8727], ["O", 0.9991, 0.4818, 0.6311], ["O", 0.8879, 0.4537, 0.7892], ["O", 0.7565, 0.4811, 0.7414], ["O", 0.8665, 0.1746, 0.6279], ["O", 0.4687, 0.4979, 0.9636], ["O", 0.018, 0.4967, 0.965], ["Al", 0.7804, 0.3522, 0.76], ["O", 0.1679, 0.4693, 0.6787], ["Dy", 0.4733, 0.0966, 0.8566], ["Al", 0.0313, 0.8042, 0.7101], ["Al", 0.817, 0.4492, 0.8245], ["O", 0.6663, 0.9923, 0.7257], ["O", 0.0853, 0.1607, 0.7269], ["O", 0.992, 0.2908, 0.8569], ["Dy", 0.3615, 0.4654, 0.6609], ["O", 0.5163, 0.9911, 0.6268], ["O", 0.3528, 0.6795, 0.6288], ["Dy", 0.8261, 0.9943, 0.9367], ["Dy", 0.6727, 0.2113, 0.9299], ["O", 0.0875, 0.0513, 0.8], ["O", 0.8854, 0.3101, 0.6807], ["Al", 0.8992, 0.9584, 0.8078], ["O", 0.2662, 0.6712, 0.8424], ["O", 0.8212, 0.1585, 0.9043], ["O", 0.5417, 0.6198, 0.7333], ["Al", 0.2384, 0.0265, 0.8084], ["Dy", 0.1975, 0.6805, 0.6617], ["Al", 0.1476, 0.143, 0.693], ["Dy", 0.1616, 0.0224, 0.9339], ["O", 0.7958, 0.0365, 0.7942], ["O", 0.6835, 0.6842, 0.8554], ["O", 0.9732, 0.5911, 0.8436], ["O", 0.0183, 0.065, 0.9031], ["O", 0.531, 0.7049, 0.6713], ["O", 0.8194, 0.664, 0.6289], ["Dy", 0.6539, 0.6074, 0.9358], ["O", 0.6148, 0.2369, 0.6928], ["O", 0.1631, 0.3711, 0.9], ["O", 0.1617, 0.8342, 0.9624], ["O", 0.1349, 0.9714, 0.6899], ["O", 0.6964, 0.0117, 0.6718], ["O", 0.1715, 0.3513, 0.6284], ["Dy", 0.9089, 0.6746, 0.7674], ["O", 0.809, 0.1649, 0.964], ["O", 0.6491, 0.5398, 0.6783], ["O", 0.976, 0.0047, 0.6254], ["Al", 0.2465, 0.8391, 0.7645], ["O", 0.1453, 0.307, 0.9656], ["Dy", 0.0203, 0.8601, 0.6492], ["O", 0.1537, 0.6207, 0.9141], ["Al", 0.0028, 0.2131, 0.8904], ["O", 0.616, 0.2219, 0.7766], ["O", 0.6684, 0.4765, 0.8104], ["O", 0.0624, 0.8266, 0.9064], ["Al", 0.6721, 0.6795, 0.6507], ["O", 0.8309, 0.2585, 0.736], ["Al", 0.5288, 0.8603, 0.6529], ["Dy", 0.7931, 0.4507, 0.6647], ["O", 0.3226, 0.1508, 0.6293], ["O", 0.3344, 0.1625, 0.9632], ["Al", 0.6669, 0.6398, 0.8192], ["O", 0.8224, 0.8472, 0.6689], ["O", 0.9982, 0.6813, 0.6803], ["O", 0.5647, 0.9656, 0.8463], ["O", 0.196, 0.4126, 0.7578], ["Al", 0.0149, 0.3218, 0.6521], ["Dy", 0.4999, 0.7424, 0.8568], ["Dy", 0.9774, 0.632, 0.9352], ["O", 0.3395, 0.6926, 0.9651], ["Al", 0.8465, 0.0189, 0.651], ["O", 0.8239, 0.7717, 0.7993], ["Dy", 0.9056, 0.843, 0.8769], ["Dy", 0.2077, 0.2135, 0.7654], ["O", 0.5088, 0.6402, 0.8094], ["Dy", 0.6145, 0.0155, 0.7682], ["O", 0.3957, 0.1933, 0.819], ["O", 0.1733, 0.8177, 0.6272], ["O", 0.672, 0.844, 0.6269], ["O", 0.3904, 0.8776, 0.6736]]}, "definitions": "The barrier for holes is the channel's valence edge less the insulator's, and that for electrons is the insulator's conduction edge less the channel's. By our own rule, the glass's valence edge passes over one filled level for every 20 anions, which in oxides usually puts it 0.2 to 0.7 eV under the highest, and with nitrogen can put it further. Its conduction edge passes over up to as many empty levels that are spread over fewer than ten atoms.", "run_times": ["r²SCAN and HSE06 on the channel's crystal in our DFT code (8 atoms): 8 s on 16 vCPUs (Intel Xeon).", "melt, quench and vibrations of the glass with PET-MAD, 6 runs (105 atoms): 849 to 992 s each on 4 vCPUs (Intel Xeon).", "r²SCAN relaxation of the glass in our DFT code, 6 runs (105 atoms): 105 to 225 s each on 16 vCPUs (AMD EPYC).", "levels of the glass in our DFT code, once with HSE06 and twice with dielectric-dependent PBE0, 6 runs (105 atoms): 198 to 584 s each on 16 vCPUs (AMD EPYC, Intel Xeon).", "melt and quench of the insulator on the channel with PET-MAD, 10 runs (280 atoms): 1,098 to 1,620 s each on 16 vCPUs (AMD EPYC).", "r²SCAN relaxation of the stack in our DFT code, 10 runs (376 atoms): 215 to 518 s each on 16 vCPUs (Intel Xeon)."]}